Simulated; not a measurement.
{"formula": "Tl2Zr3OF12", "space_group": "R-3m", "property": "orbital make-up of the electronic states", "method": {"name": "r²SCAN, with Löwdin's projections of the states", "program": "our DFT code", "known_error": "In our tests on 61 crystals, our DFT code and VASP agreed within 0.05 eV on a centre and 1 point on a share nine times in ten, but another choice of orbitals often changes a share by 10 to 60% of itself, and typically moves a centre by 0.1 eV, or by 0.3 for an early metal's d and 0.7 for a metal's p."}, "notes": ["Our DFT code projects the states on free atoms' orbitals, made orthogonal by Löwdin's method, and our own script averages over energy, so counts and shares are approximate.", "A shell's centre is the mean energy of the middle 80% of its filled states, over all its element's atoms, and its marks are the means around their 10% and 90% points. Its count includes its share of the bonds, so a formally empty shell has one too.", "What a shell has below the lowest energy that is counted, as in the 2s bands of N, O and F, is left out, so its count can be short.", "Energies are from the valence-band top, and states are counted down to −12 eV, or −17 for Tl 6s. A shell may have gaps between its marks, so its centre is a mean and needn't be a level. Weight in a distant band can pull a mark far out, and the centre too.", "The shares of the highest filled and the lowest empty state are means over any states that are degenerate with them. Those within 0.3 eV can differ, since a flatter band nearby can outweigh that state.", "The rest of the states lies in shells that aren't named, such as most elements' outer s, or in no orbital, as between the atoms. Most metals' empty p shells aren't projected on, so their neighbours' counts and shares take in part of that weight.", "These states are calculated without spin–orbit coupling, which would split Tl 6p.", "The remaining notes are on the crystal's structure and ground state.", "The gap of a halide in r²SCAN is typically 25 to 35% too narrow, by our tests."], "structure": {"cell": {"a": 7.742, "c": 29.855}, "sites": [["Tl", "3a", 0, 0, 0], ["Tl", "3b", 0, 0, 0.5], ["Tl", "6c", 0, 0, 0.1387], ["Zr", "18h", 0.1511, 0.8489, 0.2729], ["O", "6c", 0, 0, 0.2878], ["F", "18f", 0.3517, 0, 0], ["F", "18h", 0.1118, 0.8882, 0.5947], ["F", "18h", 0.1435, 0.8565, 0.2062], ["F", "18h", 0.1645, 0.8355, 0.9254]], "relaxed_in": "r²SCAN", "starting_structure": "a measured one from the Crystallography Open Database"}, "values": {"filled_shells": {"Tl 6s": {"electrons_per_atom": 1.9, "centre_eV": -1.64, "lower_mark_eV": -4.7, "upper_mark_eV": -0.1}, "Tl 6p": {"electrons_per_atom": 0.3, "centre_eV": -3.61, "lower_mark_eV": -5.1, "upper_mark_eV": -1.9}, "Zr 4d": {"electrons_per_atom": 1.5, "centre_eV": -4.53, "lower_mark_eV": -5.5, "upper_mark_eV": -2.4}, "O 2p": {"electrons_per_atom": 4.9, "centre_eV": -2.26, "lower_mark_eV": -4.8, "upper_mark_eV": -1.4}, "F 2p": {"electrons_per_atom": 5.6, "centre_eV": -3.48, "lower_mark_eV": -5.2, "upper_mark_eV": -2.1}}, "shares_within_0.3_eV_of_the_valence_band_top_percent": {"Tl 6s": 67, "F 2p": 29, "Zr 4d": 1, "Tl 6p": 1, "the rest": 2}, "shares_within_0.3_eV_of_the_conduction_band_bottom_percent": {"Zr 4d": 87, "F 2p": 9, "Tl 6p": 3, "the rest": 2}, "shares_of_the_highest_filled_state_percent": {"Tl 6s": 66, "F 2p": 30, "Zr 4d": 1, "Tl 6p": 1, "the rest": 2}, "shares_of_the_lowest_empty_state_percent": {"Zr 4d": 91, "F 2p": 5, "Tl 6p": 3, "the rest": 1}}, "ground_state": {"method": "r²SCAN", "program": "our DFT code", "energy_above_hull_meV_per_atom": 0, "magnetic_order": "none"}, "run_times": {"this_property": ["Our DFT code, r²SCAN single point with density of states (36 atoms, 4×4×4 k-mesh, 9×9×9 k-mesh for the density of states): 56 s on 16 vCPUs (AMD EPYC)."]}}